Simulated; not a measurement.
{"formula": "C5H12ClN3O2", "space_group": "P2_1", "property": "spin–orbit splittings at the band edges", "method": {"name": "r²SCAN with spin–orbit coupling", "program": "dft", "known_error": "In our tests on 11 semiconductors with no atom heavier than tellurium, r²SCAN's split-off energies were typically 5% under the measured ones (in Carrier and Wei, arXiv:cond-mat/0403409), while its gaps are usually too narrow, and its spin splittings have had only one test against measurement (Sakano et al., arXiv:1205.3005)."}, "notes": ["The bands, and so the gap, were made self-consistent with spin–orbit coupling, with no atom moved.", "Coordinates of k are in the reciprocal axes of the conventional cell.", "The remaining notes are on the crystal's structure and ground state.", "In a crystal of molecules, the gap in r²SCAN+rVV10 was typically 35 to 45% narrower than by G₀W₀ in our tests."], "values": {"r²SCAN_gap_without_the_coupling_eV": 4.81, "r²SCAN_gap_with_the_coupling_eV": 4.81, "valence_top_at": "zone-boundary point k = (0, 0.5, 0.5)", "conduction_bottom_at": "zone-boundary point k = (0, 0, 0.5)", "valence_spin_splitting_meV": 0, "conduction_spin_splitting_meV": 0, "conduction_spin_splitting_coefficient_α_eV_Å": "under 0.05"}, "structure": {"cell": {"a": 7.664, "b": 4.85, "c": 10.473, "beta": 96.72}, "sites": [["C", "2a", 0.0612, 0, 0.2958], ["C", "2a", 0.0867, 0.3429, 0.6518], ["C", "2a", 0.1008, 0.8785, 0.1681], ["C", "2a", 0.2432, 0.0392, 0.1109], ["C", "2a", 0.2809, 0.931, 0.9815], ["H", "2a", -0.0207, 0.8853, 0.1025], ["H", "2a", 0.0271, 0.218, 0.2857], ["H", "2a", 0.1396, 0.6629, 0.1824], ["H", "2a", 0.18, 1.0104, 0.4863], ["H", "2a", 0.2112, 0.2588, 0.1026], ["H", "2a", 0.2535, 0.6731, 0.6797], ["H", "2a", 0.282, 0.794, 0.3919], ["H", "2a", 0.308, 0.1358, 0.3809], ["H", "2a", 0.343, 0.3739, 0.6226], ["H", "2a", 0.3686, 0.0278, 0.1732], ["H", "2a", 0.3918, 0.0565, 0.8232], ["H", "2a", 0.3468, 0.3209, 0.9286], ["O", "2a", 0.0614, 0.1016, 0.6137], ["O", "2a", 0.2587, 0.6859, 0.9506], ["N", "2a", 0.2177, 0.9817, 0.3949], ["N", "2a", 0.2369, 0.4766, 0.6486], ["N", "2a", 0.3451, 0.1175, 0.9056], ["Cl", "2a", 0.4705, 0.4783, 0.3577]], "relaxed_in": "r²SCAN+rVV10", "starting_structure": "a measured one from the Crystallography Open Database"}, "ground_state": {"method": "r²SCAN+rVV10", "program": "dft", "energy_above_hull_meV_per_atom": 89, "magnetic_order": "none"}, "notes_on_the_results": {"notes": ["Without the coupling, neither edge is a threefold level that lies clear of the other bands, so no split-off energy is given.", "Spins at the valence edge: the band's two branches lie within 1 meV of each other. At the zone-boundary point k = (0, 0.5, 0.5) the level is fourfold, or nearly, so no one linear coefficient describes it.", "Spins at the conduction edge: the band's two branches lie within 1 meV of each other. Near the zone-boundary point k = (0, 0, 0.5) they have no splitting that is linear in k, or one with a coefficient under 0.05 eV Å.", "The remaining notes are on the crystal's structure and ground state.", "Its volume ends 5% smaller than in the measured structure from which it began. The calculation leaves out thermal and zero-point expansion."]}, "run_times": {"this_property": ["r²SCAN single point (46 atoms, 24 k-points): 15 s on 4 vCPUs (AMD EPYC).", "r²SCAN single point (46 atoms, 96 k-points): 28 s on 16 vCPUs (Intel Xeon).", "r²SCAN single point with band energies, 3 runs (46 atoms, 24 k-points): from 7 s (bands at 10 k-points) to 22 s (bands at 70 k-points) on 16 vCPUs (AMD EPYC), summing to 45 s.", "r²SCAN+SOC single point with band energies (46 atoms, 24 k-points, with a search for the band edges over many further k-points): 90 s on 16 vCPUs (AMD EPYC).", "Together these used 44 vCPU-minutes."]}}